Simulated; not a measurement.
{"formula": "HfCo3Al2", "space_group": "P-3m1", "property": "magnetic moments under pressure", "method": {"name": "r²SCAN, from cells of slightly less and more volume with the shape and atoms relaxed, at 0 K", "program": "dft", "known_error": "In our tests of r²SCAN on three strongly magnetic metals, the net moment's fall with pressure was within 12% of the measured one in two of them, but three times too small in YFe₂, and in 29 crystals whose d ln m/d ln V was 1 or more, another meta-GGA found no magnetic order in half, and typically differed by a factor of two in the rest."}, "notes": ["The values leave out spin–orbit coupling.", "The remaining notes are on the crystal's structure and ground state.", "r²SCAN puts the magnetic metals Cr, Fe and Co too low in energy beside many of their compounds, so one that has been made can seem unstable, most of all where that element is among its competing phases.", "r²SCAN can give a metal moments that are too large, or that the real one lacks, and can choose the wrong order."], "caution": "The crystal's structure or ground state is in some doubt; see the notes after the results.", "values": {"log_moment_slope_with_log_volume": 2.37, "hydrostatic_bulk_modulus_GPa": 163}, "structure": {"cell": {"a": 4.181, "c": 10.267}, "sites": [["Hf", "2d", "1/3", "2/3", 0.1707], ["Co", "2c", 0, 0, 0.2593], ["Co", "2d", "1/3", "2/3", 0.4214], ["Co", "2d", "1/3", "2/3", 0.9154], ["Al", "1a", 0, 0, 0], ["Al", "1b", 0, 0, 0.5], ["Al", "2d", "1/3", "2/3", 0.659]], "relaxed_in": "r²SCAN", "starting_structure": "a calculated one from the Alexandria database"}, "ground_state": {"method": "r²SCAN", "program": "dft", "energy_above_hull_meV_per_atom": 40, "magnetic_order": "antiferromagnetic"}, "notes_on_the_results": {"notes": ["With 2% less and more volume (steps of 0.02 in ln V), and the shape and atoms relaxed, in the same magnetic order, the pressure changes by +3.42 and −3.11 GPa, which is a bulk modulus of 163 GPa. Each 1% of volume changes a by 0.33% and c by 0.33%.", "The integral of the spin density's size, which is 0.58 μB per atom, changes by −4.70% when squeezed and by +4.76% when stretched, so d ln m/d ln V is 2.37.", "The remaining notes are on the crystal's structure and ground state.", "In its magnetic order, a distortion strains the crystal by up to 2.0% and shifts atoms by up to 0.02 Å, which is averaged out in the structure that is given."]}, "run_times": {"this_property": ["r²SCAN relaxation in a fixed cell, 7 runs (24 atoms, 294 k-points, spin-polarised): from 77 s (2 steps) to 1.9 min (3 steps) on 16 vCPUs (AMD EPYC), summing to 10 min."]}}